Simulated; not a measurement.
{"formula": "La2O2S", "space_group": "P-3m1", "property": "relaxed structure and ground state", "method": {"name": "vdW-DF2", "program": "VASP 6.6.1", "in_general": "The crystal is relaxed with density functional theory in VASP, a plane-wave PAW code, using vdW-DF2, a nonlocal van der Waals functional, with spin. DFT starts from a learned potential's guess (PET-MAD or PET-OMat) where that lies near the starting structure, and from the starting structure too where the guess goes far. A few collinear magnetic orders are tried wherever a moment survives, and the relaxation keeps the starting symmetry unless such an order lowers it. All this is at 0 K, for perfectly ordered crystals, without zero-point energy, spin–orbit coupling or a Hubbard U. VASP gives the energies, forces and stresses, and our own optimiser moves the atoms and the cell, with the stress corrected for the finite cutoff."}, "values": {"volume_Å3_per_atom": 21.16, "density_g_per_cm3": 5.36, "formation_energy_eV_per_atom": -3.483, "band_gap_eV": 2.88, "least_direct_gap_eV": 2.96, "magnetic_order": "none"}, "structure": {"cell": {"a": 4.141, "c": 7.126}, "sites": [["La", "2d", "1/3", "2/3", 0.2801], ["O", "2d", "1/3", "2/3", 0.6288], ["S", "1a", 0, 0, 0]], "relaxed_in": "vdW-DF2", "starting_structure": "a measured one from the Crystallography Open Database", "before_relaxation": {"space_group": "P-3m1", "cell": {"a": 4.049, "c": 6.939}, "sites": [["La", "2d", "1/3", "2/3", 0.2793], ["O", "2d", "1/3", "2/3", 0.6287], ["S", "1a", 0, 0, 0]]}}, "measured": ["Measured at an unlisted temperature: a = 4.049 Å and c = 6.939 Å (Morosin, Acta Crystallographica B 29, 2647, 1973; COD 2106402). The relaxed volume is 7.4% larger. In the measured cell, the relaxed fractional coordinates put every atom within 0.01 Å of its measured place."], "notes_on_the_results": {"notes": ["Relaxed La₂O₂S: space group P-3m1, 5 atoms in the primitive cell, 21.16 Å³ per atom, 5.36 g/cm³", "Neighbours: La has 4 O at 2.48 Å and 3 S at 3.11 Å. O has 4 La at 2.48 Å. S has 6 La at 3.11 Å. The shortest La–La distance is 3.94 Å.", "Formation energy: −3.483 eV per atom, from double hcp La (space group P6_3/mmc), O₂ molecules and orthorhombic S₈ (space group Fddd).", "Magnetism: no moments survive from a start with parallel spins.", "Band gap (vdW-DF2): 2.88 eV, indirect, from A to Γ. The least direct gap is 2.96 eV, at Γ."]}, "run_times": {"this_calculation": ["VASP, vdW-DF2 single point, 2 runs (5 atoms): 37 s (75 k-points, spin-polarised, light settings) and 42 s (243 k-points) on 16 vCPUs (AMD EPYC).", "The learned potential PET-OMat, finite-difference Hessian to precondition DFT's relaxation (5 atoms): 7 s on 4 vCPUs (Intel Xeon).", "VASP, vdW-DF2 relaxation (5 atoms, 75 k-points, 4 steps): 67 s on 16 vCPUs (AMD EPYC).", "VASP, vdW-DF2 single point with band energies (5 atoms, 144 k-points, bands at 76 k-points): 54 s on 16 vCPUs (AMD EPYC).", "Together these used 54 vCPU-minutes."]}}